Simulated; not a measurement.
{"formula": "Sc2(SeO3)3·3H2O", "space_group": "R3c", "property": "orbital make-up of the electronic states", "method": {"name": "r²SCAN, with Löwdin's projections of the states", "program": "our DFT code", "known_error": "In our tests on 61 crystals, our DFT code and VASP agreed within 0.05 eV on a centre and 1 point on a share nine times in ten, but another choice of orbitals often changes a share by 10 to 60% of itself, and typically moves a centre by 0.1 eV, or by 0.3 for an early metal's d and 0.7 for a metal's p."}, "notes": ["Our DFT code projects the states on free atoms' orbitals, made orthogonal by Löwdin's method, and our own script averages over energy, so counts and shares are approximate.", "A shell's centre is the mean energy of the middle 80% of its filled states, over all its element's atoms, and its marks are the means around their 10% and 90% points. Its count includes its share of the bonds, so a formally empty shell has one too.", "What a shell has below the lowest energy that is counted, as in the 2s bands of N, O and F, is left out, so its count can be short.", "Energies are from the valence-band top, and states are counted down to −12 eV. A shell may have gaps between its marks, so its centre is a mean and needn't be a level. Weight in a distant band can pull a mark far out, and the centre too.", "The shares of the highest filled and the lowest empty state are means over any states that are degenerate with them. Those within 0.3 eV can differ, since a flatter band nearby can outweigh that state.", "The rest of the states lies in shells that aren't named, such as most elements' outer s, or in no orbital, as between the atoms. Most metals' empty p shells aren't projected on, so their neighbours' counts and shares take in part of that weight.", "The d shell of Sc is wide enough to take in part of the neighbours' states, so its weight in the filled states can be too high.", "These states are calculated without spin–orbit coupling, which would split Se 4p.", "The remaining notes are on the crystal's structure and ground state.", "The gap in r²SCAN is typically 20 to 30% too narrow, by our tests."], "structure": {"cell": {"a": 9.664, "c": 20.813}, "sites": [["Sc", "6a", 0, 0, 0], ["Sc", "6a", 0, 0, 0.2358], ["H", "18b", 0.0307, 0.4457, 0.1075], ["H", "18b", 0.1199, 0.2038, 0.3912], ["Se", "18b", 0.1636, 0.3871, 0.2835], ["O", "18b", 0.0641, 0.1955, 0.4311], ["O", "18b", 0.05, 0.2058, 0.7898], ["O", "18b", 0.1845, 0.4694, 0.7187], ["O", "18b", 0.182, 0.4759, 0.8446]], "relaxed_in": "r²SCAN", "starting_structure": "a measured one from the Crystallography Open Database"}, "values": {"filled_shells": {"Sc 3d": {"electrons_per_atom": 1.1, "centre_eV": -3.0, "lower_mark_eV": -6.3, "upper_mark_eV": -0.8}, "H 1s": {"electrons_per_atom": 0.4, "centre_eV": -7.14, "lower_mark_eV": -7.8, "upper_mark_eV": -4.0}, "Se 4p": {"electrons_per_atom": 2.1, "centre_eV": -4.38, "lower_mark_eV": -5.7, "upper_mark_eV": -0.7}, "O 2p": {"electrons_per_atom": 4.9, "centre_eV": -2.64, "lower_mark_eV": -6.4, "upper_mark_eV": -0.4}}, "shares_within_0.3_eV_of_the_valence_band_top_percent": {"O 2p": 76, "Se 4p": 11, "Sc 3d": 2, "H 1s": 1, "the rest": 11}, "shares_within_0.3_eV_of_the_conduction_band_bottom_percent": {"Sc 3d": 70, "Se 4p": 15, "O 2p": 7, "H 1s": 1, "the rest": 7}, "shares_of_the_highest_filled_state_percent": {"O 2p": 79, "Se 4p": 9, "Sc 3d": 1, "the rest": 10}, "shares_of_the_lowest_empty_state_percent": {"Sc 3d": 68, "Se 4p": 15, "O 2p": 6, "H 1s": 3, "the rest": 9}}, "ground_state": {"method": "r²SCAN", "program": "our DFT code", "energy_above_hull_meV_per_atom": 0, "magnetic_order": "none"}, "run_times": {"this_property": ["Our DFT code, r²SCAN single point with density of states (46 atoms, 4×4×4 k-mesh, 7×7×7 k-mesh for the density of states): 1.8 min on 16 vCPUs (AMD EPYC)."]}}